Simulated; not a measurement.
{"formula": "Cs2UTe3O12", "space_group": "R-3m", "property": "orbital make-up of the electronic states", "method": {"name": "r²SCAN, with Löwdin's projections of the states", "program": "our DFT code", "known_error": "In our tests on 61 crystals, our DFT code and VASP agreed within 0.05 eV on a centre and 1 point on a share nine times in ten, but another choice of orbitals often changes a share by 10 to 60% of itself, and typically moves a centre by 0.1 eV, or by 0.3 for an early metal's d and 0.7 for a metal's p."}, "notes": ["Our DFT code projects the states on free atoms' orbitals, made orthogonal by Löwdin's method, and our own script averages over energy, so counts and shares are approximate.", "A shell's centre is the mean energy of the middle 80% of its filled states, over all its element's atoms, and its marks are the means around their 10% and 90% points. Its count includes its share of the bonds, so a formally empty shell has one too.", "What a shell has below the lowest energy that is counted, as in the 2s bands of N, O and F, is left out, so its count can be short.", "Energies are from the Fermi level, and states are counted down to −12 eV, or −17 for Cs 5p and Te 5s. A shell may have gaps between its marks, so its centre is a mean and needn't be a level. Weight in a distant band can pull a mark far out, and the centre too.", "In reality the 5f states of U are much changed by spin–orbit coupling and by correlation, which are left out, so their figures are only a rough guide.", "Densities of states are of both spins, and are converged to about 5%, except beside narrow peaks and in dips. Those at the Fermi level are averaged over about 0.1 eV, so beside a steep edge they take in its tail.", "The empty d shell of Cs isn't projected on, though those of Ca, Sr and Ba are. So the other atoms' figures take in part of that weight, and can read up to about a fifth higher than they would beside one of those three.", "The rest of the states lies in shells that aren't named, such as most elements' outer s, or in no orbital, as between the atoms. Most metals' empty p shells aren't projected on, so their neighbours' counts and shares take in part of that weight.", "The d shell of U is wide enough to take in part of the neighbours' states, so its weight in the filled states and at the Fermi level can be too high.", "These states are calculated without spin–orbit coupling, which would split Cs 5p and Te 5p.", "The remaining notes are on the crystal's structure and ground state.", "A partly filled 5f shell has several states in r²SCAN, and a calculation can end in one that is up to 0.1 eV per atom above the lowest, with another gap and another ranking of the magnetic orders.", "The ground state's moments on uranium are the spins alone, without the orbital moments that spin–orbit coupling brings. The real moments on uranium, and their order, may be quite different, or they may vanish.", "r²SCAN can give a metal moments that are too large, or that the real one lacks, and can choose the wrong order."], "caution": "The crystal's structure or ground state is in some doubt; see the notes after the results.", "values": {"filled_shells": {"Cs 5p": {"electrons_per_atom": 6.0, "centre_eV": -8.51, "lower_mark_eV": -8.7, "upper_mark_eV": -7.9}, "U 6d": {"electrons_per_atom": 1.5, "centre_eV": -5.47, "lower_mark_eV": -8.1, "upper_mark_eV": -3.6}, "U 5f": {"electrons_per_atom": 2.6, "centre_eV": -2.36, "lower_mark_eV": -5.4, "upper_mark_eV": -0.5}, "Te 5s": {"electrons_per_atom": 0.8, "centre_eV": -11.12, "lower_mark_eV": -13.3, "upper_mark_eV": -2.2}, "Te 5p": {"electrons_per_atom": 1.2, "centre_eV": -7.76, "lower_mark_eV": -9.7, "upper_mark_eV": -5.5}, "O 2p": {"electrons_per_atom": 4.8, "centre_eV": -4.53, "lower_mark_eV": -7.8, "upper_mark_eV": -3.0}}, "states_at_the_fermi_level_per_eV_per_atom": 0.087, "mean_states_per_eV_per_atom_in_ranges_from_the_fermi_level": {"−1.5 to 0 eV": 0.074, "−0.3 to 0 eV": 0.087, "0 to 0.3 eV": 0.099, "0 to 1.5 eV": 0.16}, "shares_at_the_fermi_level_percent": {"O 2p": 34, "Te 5s": 28, "U 5f": 20, "Te 5p": 3, "U 6d": 2, "the rest": 12}, "states_at_the_fermi_level_per_eV_per_atom_of_its_element": {"U 6d": 0.038, "U 5f": 0.32, "Te 5s": 0.15, "Te 5p": 0.015, "O 2p": 0.045}}, "structure": {"cell": {"a": 7.365, "c": 18.998}, "sites": [["Cs", "6c", 0, 0, 0.38], ["U", "3a", 0, 0, 0], ["Te", "9d", 0.5, 0, 0.5], ["O", "18h", 0.1295, 0.8705, 0.1842], ["O", "18h", 0.1357, 0.8643, 0.9331]], "relaxed_in": "r²SCAN", "starting_structure": "a calculated one from the Alexandria database"}, "ground_state": {"method": "r²SCAN", "program": "our DFT code", "energy_above_hull_meV_per_atom": 9, "magnetic_order": "ferromagnetic", "kind_of_order_is_decided_in_this_method": false}, "notes_on_the_results": {"notes": ["Within 1.5 eV of the Fermi level the density of states, per eV and atom and averaged over about 0.1 eV, is highest (0.53) at the upper end of that range. Unaveraged, it is under 0.002, as in a gap or a very light band, from about −2.44 to −0.89 eV.", "The remaining notes are on the crystal's structure and ground state.", "The magnetic order is undecided, since the lowest states are too close to rank with confidence.", "The ground state's Fermi level lies about 0.9 eV above a gap of about 1.6 eV, with 2 electrons between them for every 18 atoms. r²SCAN puts the filled 5f levels of uranium too high and the empty ones too low, which can close a gap, and then makes its magnetic order unreliable. Such salts are usually insulators, so the real crystal may well have a gap."]}, "run_times": {"this_property": ["Our DFT code, r²SCAN single point with density of states, 2 runs (18 atoms, 11×11×11 k-mesh for the density of states, spin-polarised): 2.5 min (6×6×6 k-mesh) and 4.2 min (9×9×9 k-mesh) on 16 vCPUs (Intel Xeon)."]}}